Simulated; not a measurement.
{"formula": "Tb(HCO2)3", "space_group": "R3m", "property": "phonon spectrum", "method": {"name": "harmonic phonons by finite displacements in r²SCAN", "program": "Our DFT code for the forces and phonopy 4.13 for the interpolation, with our own scripts for the force constants and sums", "known_error": "In our tests of r²SCAN on insulators without moments, the highest optical frequency at Γ, without any longitudinal shift, was typically 1.3% from the measured one (91 crystals) and the entropy at 298 K 1.2% (62), with nine in ten within about 6 and 4%, but one soft polar mode was 30% too low."}, "notes": ["The force constants are from frozen waves at 6 distinct wavevectors, on a superlattice that is at least 13 Å across.", "The LO–TO splitting is from Born charges and ε∞ found by perturbation theory in our DFT code with r²SCAN.", "The sums over the modes are given whether or not the crystal survives to each temperature, and leave out anharmonicity and thermal expansion.", "The sums also lack the part of the 4f electrons that are held in the core.", "An instability between the calculated wavevectors could be missed, as could a weak one to a uniform strain.", "The Debye temperature is that of a Debye spectrum with the same mean frequency, and can lie far from the usual one, which rests on the sound waves.", "The dispersion's lines are in the reciprocal axes of the conventional cell, and run from Γ up to the wave that doubles the primitive cell. A point with * is interpolated, which is least sure for the lowest branches, and can make a real mode imaginary. At ζ = 0 the longitudinal modes have their shift for that direction.", "Wavevectors q are in the reciprocal axes of the conventional cell. After ≡ comes the shortest equivalent one.", "Our tests of these vibrations against measurement had no crystal with a partly filled 4f shell in the core.", "The remaining notes are on the crystal's structure and ground state.", "Tb is calculated as trivalent, with its 4f electrons held in the core, so their moment and levels are left out. Its PAW file is pslibrary's, regenerated with an added f projector that was set by agreement with VASP.", "Tb's filled 4f level can really lie above the anions' bands, and narrow the gap greatly.", "The gap in r²SCAN is usually too narrow, unless a real 4f level lies inside it."], "values": {"has_imaginary_modes": false, "highest_frequency_cm-1": 3067, "optical_frequencies_at_gamma_cm-1": [142, 146, 146, 158, 177, 177, 208, 208, 232, 232, 242, 266, 266, 275, 291, 312, 324, 324, 785, 785, 787, 1099, 1111, 1111, 1381, 1381, 1387, 1436, 1460, 1460, 1598, 1600, 1600, 3063, 3065, 3065], "frequencies_at_zone_boundary_cm-1": {"q = (0, 1/2, 1) ≡ (1/2, 1/2, 0)": [66, 83, 87, 111, 147, 169, 174, 184, 189, 191, 217, 230, 232, 256, 276, 282, 286, 304, 306, 321, 326, 783, 785, 790, 1103, 1107, 1111, 1380, 1381, 1389, 1441, 1455, 1471, 1588, 1601, 1698, 3064, 3065, 3066], "q = (1/2, 0, 1/2)": [88, 109, 124, 129, 148, 149, 170, 192, 200, 214, 227, 241, 244, 255, 258, 274, 276, 282, 323, 324, 340, 790, 792, 797, 1101, 1103, 1106, 1378, 1382, 1388, 1454, 1455, 1455, 1584, 1605, 1629, 3066, 3066, 3067], "q = (0, 0, 3/2) ≡ (0, 1, 1/2)": [98, 98, 110, 125, 141, 142, 142, 202, 212, 212, 233, 233, 246, 246, 267, 274, 274, 275, 328, 328, 339, 789, 789, 801, 1101, 1101, 1108, 1373, 1373, 1393, 1452, 1452, 1466, 1602, 1608, 1608, 3066, 3066, 3066]}, "dispersion_cm-1": {"(ζ, 0, 0)": {"ζ = 0": [0, 0, 0, 142, 146, 151, 158, 177, 178, 208, 210, 232, 242, 266, 266, 275, 291, 312, 321, 324, 333, 785, 785, 787, 1099, 1111, 1111, 1381, 1383, 1387, 1436, 1460, 1471, 1598, 1600, 1691, 3063, 3065, 3065], "ζ = 3/4*": [72, 75, 89, 108, 153, 167, 173, 175, 186, 194, 222, 226, 234, 259, 277, 284, 288, 301, 312, 318, 324, 783, 783, 792, 1103, 1107, 1111, 1380, 1381, 1389, 1443, 1453, 1472, 1591, 1597, 1699, 3064, 3065, 3066], "ζ = 3/2": [66, 83, 87, 111, 147, 169, 174, 184, 189, 191, 217, 230, 232, 256, 276, 282, 286, 304, 306, 321, 326, 783, 785, 790, 1103, 1107, 1111, 1380, 1381, 1389, 1441, 1455, 1471, 1588, 1601, 1698, 3064, 3065, 3066]}, "(ζ, ζ, 0)": {"ζ = 0": [0, 0, 0, 142, 146, 151, 158, 177, 178, 208, 210, 232, 242, 266, 266, 275, 291, 312, 321, 324, 333, 785, 785, 787, 1099, 1111, 1111, 1381, 1383, 1387, 1436, 1460, 1471, 1598, 1600, 1691, 3063, 3065, 3065], "ζ = 1/3*": [53, 67, 95, 105, 152, 164, 170, 182, 191, 194, 214, 225, 239, 258, 276, 282, 284, 306, 311, 322, 327, 783, 785, 789, 1102, 1109, 1111, 1380, 1382, 1389, 1439, 1456, 1471, 1590, 1601, 1697, 3064, 3065, 3066], "ζ = 1/2": [66, 83, 87, 111, 147, 169, 174, 184, 189, 191, 217, 230, 232, 256, 276, 282, 286, 304, 306, 321, 326, 783, 785, 790, 1103, 1107, 1111, 1380, 1381, 1389, 1441, 1455, 1471, 1588, 1601, 1698, 3064, 3065, 3066]}, "(0, 0, ζ)": {"ζ = 0": [0, 0, 0, 142, 146, 146, 177, 177, 208, 208, 213, 232, 232, 242, 266, 266, 278, 291, 317, 324, 324, 785, 785, 806, 1099, 1111, 1111, 1381, 1381, 1405, 1447, 1460, 1460, 1600, 1600, 1613, 3064, 3065, 3065], "ζ = 3/4": [101, 101, 105, 113, 154, 154, 202, 202, 207, 207, 211, 221, 236, 236, 265, 277, 284, 284, 321, 321, 337, 790, 791, 791, 1104, 1104, 1106, 1382, 1382, 1388, 1448, 1448, 1466, 1586, 1586, 1682, 3065, 3065, 3066], "ζ = 3/2": [98, 98, 110, 125, 141, 142, 142, 202, 212, 212, 233, 233, 246, 246, 267, 274, 274, 275, 328, 328, 339, 789, 789, 801, 1101, 1101, 1108, 1373, 1373, 1393, 1452, 1452, 1466, 1602, 1608, 1608, 3066, 3066, 3066]}}, "density_of_states": {"bin_width_cm-1": 200, "percent_of_modes": [22, 32, 0, 8, 0, 8, 8, 11, 4, 0, 0, 0, 0, 0, 0, 8]}, "mean_frequency_cm-1": 839, "mean_frequency_by_element_cm-1": {"Tb": 131, "H": 1680, "C": 920, "O": 496}, "debye_temperature_of_the_mean_frequency_K": 1610, "widest_gap_cm-1": 1360, "branch_groups": [{"branches": 21, "range_cm-1": [0, 343], "kinetic_energy_percent": {"O": 61, "C": 18, "Tb": 14}}, {"branches": 3, "range_cm-1": [783, 806], "kinetic_energy_percent": {"O": 75, "C": 23}}, {"branches": 3, "range_cm-1": [1098, 1111], "kinetic_energy_percent": {"H": 60, "C": 35}}, {"branches": 3, "range_cm-1": [1373, 1405], "kinetic_energy_percent": {"O": 55, "C": 40}}, {"branches": 3, "range_cm-1": [1436, 1472], "kinetic_energy_percent": {"H": 78, "O": 17}}, {"branches": 3, "range_cm-1": [1584, 1703], "kinetic_energy_percent": {"C": 64, "O": 20, "H": 15}}, {"branches": 3, "range_cm-1": [3063, 3067], "kinetic_energy_percent": {"H": 92}}], "zero_point_energy_meV_per_atom": 156.1, "vibrational_free_energy_meV_per_atom": {"50 K": 156, "100 K": 155, "200 K": 147, "298 K": 134, "600 K": 69, "1000 K": -60}, "vibrational_entropy_J_per_K_mol_atoms": {"50 K": 0.9, "100 K": 3.9, "200 K": 10.2, "298 K": 15.1, "600 K": 26.0, "1000 K": 35.9}, "isochoric_heat_capacity_J_per_K_mol_atoms": {"50 K": 2.3, "100 K": 6.7, "200 K": 11.2, "298 K": 13.3, "600 K": 17.9, "1000 K": 21.1}, "isochoric_specific_heat_at_298_K_J_per_g_K": 0.59, "mean_on_site_force_constant_N_per_m": {"Tb": 204, "H": 228, "C": 940, "O": 429}, "rms_displacement_along_one_axis_at_298_K_Å": {"Tb": 0.072, "H": 0.197, "C": 0.101, "O": 0.107}, "rms_displacement_along_one_axis_at_0_K_Å": {"Tb": 0.032, "H": 0.146, "C": 0.061, "O": 0.064}, "rms_displacement_by_axis_at_298_K_Å": {"Tb": {"c": 0.071, "perpendicular to c": 0.073}, "H": {"c": 0.114, "perpendicular to c": 0.228}, "C": {"c": 0.084, "perpendicular to c": 0.108}, "O": {"c": 0.096, "perpendicular to c": 0.112}}}, "structure": {"cell": {"a": 10.377, "c": 3.968}, "sites": [["Tb", "3a", 0, 0, 0], ["H", "9b", 0.1614, 0.8386, 0.4752], ["C", "9b", 0.1797, 0.8203, 0.212], ["O", "9b", 0.1317, 0.8683, 0.9836], ["O", "9b", 0.2493, 0.7507, 0.1608]], "relaxed_in": "r²SCAN", "starting_structure": "a calculated one from the Materials Project"}, "ground_state": {"method": "r²SCAN", "program": "our DFT code", "energy_above_hull_meV_per_atom": 128, "magnetic_order_without_4f_moments": "none"}, "notes_on_the_results": {"notes": ["The optical frequencies at Γ are without the shift of the longitudinal modes, which takes none above the highest.", "The zone's boundary is listed only where a wave doubles the cell. The softest mode there has 76% of its kinetic energy on Tb and 19% on O. Tb moves furthest."]}, "run_times": {"this_property": ["Our DFT code, r²SCAN single point, 19 runs (13 atoms, 128 k-points): 15 to 26 s each on 4 vCPUs (AMD EPYC), summing to 6.5 min.", "Our DFT code, r²SCAN single point, 84 runs: from 8 s (26 atoms, 64 k-points) to 24 s (52 atoms, 32 k-points) on 16 vCPUs (AMD EPYC), summing to 20 min.", "Our DFT code, r²SCAN DFPT permittivity and Born charges with their ground state (13 atoms, 112 k-points): 36 s on 16 vCPUs (AMD EPYC).", "phonopy, phonon spectrum and thermal properties from given force constants (13 atoms): 11 s on 4 vCPUs (Intel Xeon).", "phonopy, phonon density of states from given force constants (13 atoms): 6 s on 4 vCPUs (Intel Xeon).", "phonopy, phonon dispersion from given force constants (13 atoms): 1 s on 4 vCPUs (Intel Xeon).", "Together these used 6.0 vCPU-hours."]}}